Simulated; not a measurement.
{"formula": "Ni7Ge", "space_group": "Fm-3m", "property": "magnetic moments under pressure", "method": {"name": "r²SCAN, from cells of slightly less and more volume with the shape and atoms relaxed, at 0 K", "program": "dft", "known_error": "In our tests of r²SCAN on three strongly magnetic metals, the net moment's fall with pressure was within 12% of the measured one in two of them, but three times too small in YFe₂, and in 29 crystals whose d ln m/d ln V was 1 or more, another meta-GGA found no magnetic order in half, and typically differed by a factor of two in the rest."}, "notes": ["The remaining notes are on the crystal's structure and ground state.", "r²SCAN can give a metal moments that are too large, or that the real one lacks, and can choose the wrong order."], "structure": {"cell": {"a": 7.02}, "sites": [["Ni", "4a", 0, 0, 0], ["Ni", "24d", 0, 0.25, 0.25], ["Ge", "4b", 0.5, 0.5, 0.5]], "relaxed_in": "r²SCAN", "starting_structure": "a calculated one from the Alexandria database"}, "values": {"log_moment_slope_with_log_volume": 1.07, "hydrostatic_bulk_modulus_GPa": 210}, "ground_state": {"method": "r²SCAN", "program": "dft", "energy_above_hull_meV_per_atom": 21, "magnetic_order": "ferromagnetic"}, "notes_on_the_results": {"notes": ["With 2% less and more volume (steps of 0.02 in ln V), and the shape and atoms relaxed, in the same magnetic order, the pressure changes by +4.40 and −3.98 GPa, which is a bulk modulus of 210 GPa.", "The integral of the spin density's size, which is 0.60 μB per atom, changes by −2.20% when squeezed and by +2.06% when stretched, so d ln m/d ln V is 1.07. The net moment changes by −0.078 and +0.070 μB per formula unit."]}, "run_times": {"this_property": ["r²SCAN relaxation in a fixed cell, 3 runs (8 atoms, 1,024 k-points, spin-polarised, 1 step): 7 to 8 s each on 16 vCPUs (AMD EPYC), summing to 22 s."]}}